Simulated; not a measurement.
{"material": "amorphous Al₅₄Hf₃₂Zr₁₄ oxide", "nominal_atomic_percent": {"Al": 19.78, "Hf": 11.72, "O": 63.37, "Zr": 5.13}, "how_its_cells_were_made": "The learned potential PET-MAD-S 1.6 cooled 6 melts of about 101 atoms (starting temperature 3700 to 4400 K) at 82 to 96 K/ps, with its pressure corrected to DFT's, to 45% of their starting temperature, and then to 300 K in a few ps. VASP, in r²SCAN+rVV10 without spin, then relaxed each glass's atoms and volume at 0 K. Springs kept the hot anions from pairing. So fast a quench leaves more disorder than a real glass has, and the composition may really crystallise or unmix.", "cell": "Number 6 of 6. One cell's values scatter about the glass's.", "atoms_in_the_cell": {"Al": 20, "Hf": 12, "O": 64, "Zr": 5}, "structure": {"method": "A learned potential's quench, last relaxed in r²SCAN+rVV10 by our DFT code.", "cubic_cell_side_angstrom": 10.59, "positions_angstrom": {"Al": [[2.48, 0.8, 0.49], [6.64, 9.63, 3.81], [1.85, 8.05, 4.29], [7.54, 6.5, 9.09], [4.2, 6.78, 3.41], [8.28, 2.74, 0.14], [5.03, 4.08, 3.89], [7.33, 6.46, 4.43], [0.74, 9.89, 9.63], [6.16, 8.53, 10.06], [9.42, 4.04, 5.18], [4.42, 1.81, 2.18], [2.17, 0.73, 3.61], [9.13, 8.08, 0.26], [0.12, 9.9, 2.21], [3.53, 7.14, 10.28], [2.05, 3.76, 5.15], [1.05, 7.08, 1.86], [4.11, 9.78, 5.17], [7.55, 10.55, 1.26]], "Hf": [[6.16, 1.33, 6.0], [7.12, 8.59, 6.58], [3.09, 6.84, 6.85], [2.31, 1.6, 6.94], [2.54, 4.3, 1.77], [0.32, 2.93, 9.66], [4.04, 9.43, 2.02], [9.38, 4.79, 2.02], [3.63, 9.73, 8.27], [5.48, 1.56, 9.47], [9.2, 1.24, 7.5], [0.07, 9.08, 6.88]], "O": [[0.81, 8.26, 8.64], [8.88, 2.32, 9.16], [7.67, 4.23, 0.84], [1.28, 7.74, 5.98], [10.51, 9.2, 0.54], [2.1, 3.86, 10.35], [1.99, 1.94, 4.95], [6.65, 7.92, 8.46], [4.17, 0.66, 6.41], [2.76, 7.72, 2.57], [4.51, 5.36, 7.22], [2.1, 5.69, 8.25], [5.43, 10.1, 9.22], [7.56, 8.26, 4.37], [10.03, 6.68, 1.0], [0.5, 4.44, 5.32], [4.08, 5.63, 1.87], [8.95, 10.53, 2.32], [0.43, 0.69, 3.29], [2.8, 3.57, 6.79], [3.99, 8.64, 6.52], [6.43, 6.76, 6.09], [9.97, 10.28, 8.5], [6.71, 6.7, 0.08], [5.06, 3.37, 10.22], [1.86, 10.3, 7.44], [3.23, 4.09, 3.85], [8.26, 5.94, 3.01], [2.15, 10.31, 1.93], [4.32, 0.78, 0.75], [3.09, 6.67, 4.78], [9.88, 3.04, 0.86], [4.1, 0.65, 3.49], [9.1, 7.2, 9.34], [4.67, 8.26, 0.5], [9.34, 3.32, 3.51], [4.34, 5.65, 9.92], [5.75, 3.25, 5.25], [10.0, 0.17, 5.8], [10.22, 4.7, 9.15], [8.78, 2.52, 5.91], [7.12, 1.41, 0.34], [0.92, 1.06, 10.35], [6.05, 2.44, 7.75], [0.45, 8.29, 3.09], [1.93, 6.79, 0.31], [2.65, 2.25, 1.91], [6.14, 10.05, 2.17], [3.58, 7.8, 8.68], [0.95, 5.26, 2.37], [7.32, 0.77, 4.24], [3.49, 1.75, 8.77], [8.09, 5.12, 5.48], [2.45, 9.73, 4.53], [5.33, 3.27, 2.35], [4.84, 8.51, 3.66], [0.54, 2.17, 7.77], [2.55, 9.86, 10.01], [7.45, 0.21, 7.14], [7.2, 4.95, 8.47], [5.87, 9.9, 5.4], [8.97, 8.15, 6.71], [7.7, 9.13, 0.22], [5.66, 5.75, 3.84]], "Zr": [[3.52, 4.18, 8.7], [5.75, 4.97, 0.7], [0.49, 6.4, 9.41], [6.42, 4.77, 6.71], [9.28, 1.28, 4.14]]}}, "density": {"method": "The volume that VASP's r²SCAN+rVV10 gave after the learned potential's quench.", "known_error": "It was 4% from the measured density (root mean square) in 45 oxide glasses and dense films.", "g_per_cm3": 5.82}, "thermal_conductivity": {"method": "Calculated by the harmonic theory of Allen and Feldman, in r²SCAN+rVV10 without spin, by our plane-wave PAW DFT code. That relaxed the cell's atoms again at its volume, to 0.003 eV/Å, and found its force constants by perturbation theory, at 500 eV and Γ. They were interpolated to 4×4×4 wavevectors, with the long-ranged forces of the Born charges. A mode's diffusivity sums its couplings to the others by the heat flux, and we gave that sum's delta function a Gaussian's standard deviation of 1.3 meV, which is four spacings of the lower half of the modes. The modes have Bose–Einstein statistics, and the structure is frozen at every temperature. Anharmonicity, the long free paths of sound waves, any electrons' heat and a film's interfaces are left out.", "known_error": "It usually reads low, and it failed its check on films. For about 55 bulk oxide glasses at room temperature, it gave a median 0.8 of the measured value, and 0.65 to 1.1 for eight in ten. About a quarter of those were measured as diffusivities, which we multiplied by our own heat capacities. For 19 oxide and nitride films the median was 0.8 too, but that range was 0.5 to 1.6, and it predicted the changes between one laboratory's films no better than assuming none. In–Zn and In–Ga–Zn oxides read 0.45 to 0.75, and no oxide of Hf or Zr could be checked. Other temperatures are nearly unchecked, and the cold values can be much lower still, as Si₃N₄'s was at 100 K.", "at_300_k_w_per_m_k": 0.936, "along_x_y_and_z_at_300_k_w_per_m_k": [0.973, 0.967, 0.869], "by_temperature_w_per_m_k": {"100 K": 0.391, "150 K": 0.585, "200 K": 0.737, "250 K": 0.851, "300 K": 0.936, "400 K": 1.05, "500 K": 1.11, "600 K": 1.15}}, "dielectric_response": {"method": "Perturbation theory in r²SCAN+rVV10 by our DFT code, on a shifted 2×2×2 mesh, with the ions' part from the harmonic modes at Γ. One soft mode can dominate that part in a cell.", "known_error": "These weren't themselves checked against measurements. In 356 oxide cells both constants were a median 2% above those of a method in VASP, whose static constant erred by about 25% against measured oxides. That one was 1.6 to 1.8 times too high for five of nine films with much La or Zr, and only 0.4 to 0.6 of the four highest measured constants, those of Nb₂O₅, SrTa₂O₆, LaLuO₃ and a bismuth borate.", "electronic_dielectric_constant": 3.62, "static_dielectric_constant": 15.0, "mean_born_charges_e": {"Al": 2.93, "Hf": 4.81, "O": -2.19, "Zr": 4.84}}, "run_times": ["r²SCAN+rVV10 relaxation, perturbation theory with a field and Allen–Feldman sums in our DFT code (101 atoms): 528 s on 16 vCPUs (AMD EPYC)."]}